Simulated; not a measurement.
{"formula": "P2S7", "space_group": "P2_1/c", "property": "point defect", "of": {"defect": "Cl on S's site", "site": ["S", "4e", 0.4476, 0.0969, 0.6187]}, "method": {"name": "r²SCAN+rVV10 supercell at one k-point, searched from several starting structures in PBEsol, corrected for its size, and set against HSE06's band edges", "program": "VASP 6.6.1, with our DFT code for the band edges and the permittivity, and pydefect 0.10.1 for the correction"}, "notes": ["The remaining notes are on the crystal's structure and ground state.", "The gap in r²SCAN+rVV10 is typically 20 to 30% too narrow, by our tests."], "caution": "Some of these results are doubtful; see the notes after them.", "values": {"host_band_gap_eV": 2.96, "stable_charges": [1, 0, -1], "transition_levels": [{"charges": "+1/0", "above_valence_band_eV": 1.64, "below_conduction_band_eV": 1.32}, {"charges": "0/-1", "above_valence_band_eV": 1.74, "below_conduction_band_eV": 1.23}], "formation_energy_with_fermi_level_at_valence_band_top_eV": {"+1": -0.37, "0": 1.27, "-1": 3.01}, "formation_energy_with_fermi_level_in_mid_gap_eV": 1.11, "growth_for_these_energies": {"favours_the_defect": "most", "chemical_potentials_from_elements_at_0_K_eV": {"Cl": -1.2, "S": -0.04}, "in_equilibrium_with": ["Cl₂ gas at 1000 K and 1 bar", "solid P₄S₁₀ from the Materials Project"]}, "unpaired_electrons": {"+1": 0, "0": 1, "-1": 0}, "capture_of_a_carrier": {"charge_before": 0, "captures": "hole", "zero_phonon_line_eV": 1.64, "relaxation_energy_eV": 1.19, "mean_phonon_energy_meV": 21, "huang_rhys_factor": 56.9, "classical_barrier_to_nonradiative_capture_eV": 0.04, "emission_peak_if_radiative_eV": null, "emission_width_at_300_K_eV": null}}, "structure": {"cell": {"a": 6.506, "b": 10.755, "c": 12.64, "beta": 93.64}, "sites": [["P", "4e", 0.02, 0.1824, 0.1005], ["P", "4e", 0.3432, 0.7059, 0.8197], ["S", "4e", 0.0325, 0.6461, 0.8224], ["S", "4e", 0.0766, 0.2204, 0.9414], ["S", "4e", 0.1533, 0.6571, 0.1058], ["S", "4e", 0.2336, 0.0708, 0.1548], ["S", "4e", 0.2875, 0.6205, 0.3942], ["S", "4e", 0.404, 0.7404, 0.6605], ["S", "4e", 0.4476, 0.0969, 0.6187]], "relaxed_in": "r²SCAN+rVV10", "starting_structure": "a calculated one from the Materials Project"}, "ground_state": {"method": "r²SCAN+rVV10", "program": "our DFT code", "energy_above_hull_meV_per_atom": 0, "magnetic_order": "none"}, "notes_on_the_results": {"notes": ["Charges from +1 to −1 were calculated, in a supercell of 72 atoms whose images lie 12.6 Å apart. There, at one mean-value k-point, away from Γ, VASP relaxed 13 defect structures with PBEsol, and then, with r²SCAN+rVV10, the best at each charge that the defect held. A relaxation stops, often at its first step in the second functional, once it is predicted to gain under 4 meV more in the first or 8 meV in the second, and that gain is counted. One that runs out of steps may have up to 50 meV left. The size correction (after Kumagai and Oba) uses a static permittivity of 4.6 to 6.9 by axis. Of three sites it is on the one that is lowest at a charge of +1, by 1.03 and 1.29 eV in PBEsol. Its other charges were started only there, and on another site its levels may differ. Of the seven sites that S has, only three were calculated.", "Aligned by the mean electrostatic potential, HSE06's valence-band top lies 0.37 eV below r²SCAN+rVV10's, and its conduction-band bottom 0.34 eV above r²SCAN+rVV10's, whose gap is 2.26 eV with the supercell's settings. Unless it is said below, a deep level stays put while those edges move, so its depth changes by that edge's shift.", "At a charge of +1, it has 1 P at 1.99 Å, where S had 1 P at 1.92 Å. At a charge of 0, with one unpaired electron and 82% of the atoms' spin on one P, one S and one Cl, it has 1 P at 2.16 Å, where S had 1 P at 1.92 Å, and lies 0.5 Å off the site. At a charge of −1, it has 1 P at 2.40 Å, where S had 1 P at 1.92 Å, and lies 0.9 Å off the site.", "At a charge of 0 the defect can capture a hole from the valence-band top, which frees 1.64 eV. The atoms then move, by 7.3 amu^½ Å in mass-weighted distance, and give 1.19 eV to phonons, so the emission peaks at 0.46 eV. Of that relaxation, 0.04 eV is the correction for the cell's size, mostly for the ions' polarisation beyond it. The motion and its forces are only those within the cell. By the forces that set off that motion, the phonons' mean energy is 21 meV, and so the Huang–Rhys factor is 57. That makes the band 0.37 eV wide at half its height in the cold, and 0.60 eV at 300 K. The two states' parabolas cross 0.04 eV up, which is the classical barrier to capture without light. Any error in HSE06's gap passes into these energies. Stiff modes rule the phonons' mean energy, so the Huang–Rhys factor is a lower bound. By these energies so much of what the capture frees goes to phonons that it would hardly give light, so its peak and width are only for information. In our tests in GaN, this method's emission peaks were 0.15 to 0.9 eV too low.", "Cl₂ is taken as no richer than at 1000 K and 1 bar, and all else is at 0 K. With the Fermi level less than 0.37 eV above the valence-band top its energy is below zero, so it would form until it had pushed the Fermi level back.", "The charge 0 is stable by only 0.05 eV, which is within this method's error, so it may not be stable at all. Only the nearest neighbours are listed, so longer bonds may be left out. HSE06 often makes so wide a gap too narrow, by a few tenths of an eV or, in the widest, by over 2 eV, so levels may lie further from one edge or both than is given, and one just inside the true gap may be missed. The edges' error also passes into the formation energies of charged states, and of those with a shallow or localised carrier."], "on_the_method": {"known_error": "Twenty donors' levels were 0.15 eV from measured ones on average, but the seven deeper than 0.1 eV were 0.4 off and the worst 1.4; formation energies were 0.5 eV off for Schottky and Frenkel pairs, nearly all in halides, and a like calculation of neutral oxygen vacancies was 0.8 eV off."}}, "run_times": {"this_property": ["Our DFT code, r²SCAN single point (36 atoms, 12 k-points): 14 s on 4 vCPUs (AMD EPYC).", "Our DFT code, r²SCAN single point (36 atoms, 54 k-points): 11 s on 16 vCPUs (AMD EPYC).", "Our DFT code, r²SCAN single point with band energies, 3 runs (36 atoms, 12 k-points): from 10 s (bands at 9 k-points) to 25 s (bands at 61 k-points) on 16 vCPUs (AMD EPYC), summing to 51 s.", "Our DFT code, HSE06 single point with band energies (36 atoms, 8 k-points, bands at 2 k-points): 2.9 min on 32 vCPUs (AMD EPYC).", "Our DFT code, r²SCAN single point with band energies (36 atoms, 24 k-points, bands at 4 k-points): 12 s on 16 vCPUs (AMD EPYC).", "Our DFT code, r²SCAN DFPT Γ-point phonons, permittivity and Born charges with their ground state (36 atoms, 24 k-points, further k-points of its own for the field's response): 3.0 min on 16 vCPUs (AMD EPYC).", "pydefect, finite-size charge corrections, 14 runs: 2 to 3 s each on 4 vCPUs (AMD EPYC), summing to 38 s.", "Its runs, timed or not, include those on the perfect crystal, and any on an element, but not those behind its hull of competing phases."]}}